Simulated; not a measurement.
{"formula": "Re2O5(SO4)2", "space_group": "Pbcm", "property": "refractive index and optical absorption", "method": {"name": "r²SCAN+rVV10 by independent particles, moved to HSE06's gap, without excitons, local fields, phonons or spin–orbit coupling", "program": "dft", "known_error": "In our tests on 54 crystals with direct gaps over 1.2 eV, it missed the refractive index measured below the gap by 3% on average, while Abbe numbers were about a quarter too high, and absorption near the edge was often only half the measured."}, "notes": ["Local fields would lower the index and the absorption most for light polarised perpendicular to its layers. In our tests on four layered semiconductors, that index less the one within the layers was 0.2 to 0.6 too high, so a large birefringence may be half the real one, and a small one many times too small or of the wrong sign. If p, d or f levels of Re form a band edge, spin–orbit coupling mixes them, which can brighten a weak or forbidden transition, though not one that parity forbids.", "The onsets share the error of HSE06's gap. In our tests on 25 oxides of early transition metals to which it gave 2 to 4 eV, HSE06 missed the measured gap, mostly an edge of absorption, by 0.4 eV on average, and was usually too wide.", "The remaining notes are on the crystal's structure and ground state.", "The gap in r²SCAN+rVV10 is typically 20 to 30% too narrow, by our tests.", "With spin–orbit coupling a gap in r²SCAN+rVV10 is usually too narrow, so it needn't be nearer the real one than the gap without."], "caution": "Some of these results are doubtful; see the notes after them.", "structure": {"cell": {"a": 7.062, "b": 7.145, "c": 16.888}, "sites": [["Re", "8e", 0.233, 0.1577, 0.1021], ["S", "4c", 0.643, 0.25, 0], ["S", "4d", 0.2627, 0.872, 0.25], ["O", "4c", 0.1916, 0.25, 0], ["O", "4d", 0.0608, 0.8775, 0.25], ["O", "4d", 0.3647, 0.7016, 0.25], ["O", "8e", 0.0049, 0.1151, 0.1239], ["O", "8e", 0.2322, 0.6094, 0.5361], ["O", "8e", 0.2755, 0.1421, 0.6503], ["O", "8e", 0.3397, 0.5075, 0.6792], ["O", "8e", 0.4763, 0.6569, 0.0605]], "relaxed_in": "r²SCAN+rVV10", "starting_structure": "a measured one from the Crystallography Open Database"}, "values": {"refractive_index_at_long_wavelengths": 2.03, "electronic_permittivity": 4.1, "refractive_index_at_589_nm": 2.1, "refractive_index_at_589_nm_by_polarisation": {"along a": 2.06, "along b": 2.09, "along c": 2.14}, "birefringence_at_long_wavelengths": 0.051, "birefringence_at_589_nm": 0.078, "abbe_number": 20, "onset_of_direct_absorption_at_1_per_μm_eV": 3.76, "onset_above_band_gap_eV": 0.06, "onset_of_direct_absorption_at_10_per_μm_eV": 4.31, "direct_absorption_at_589_nm_per_μm": 0, "efficiency_of_an_ideal_solar_cell_0.5_μm_thick_by_direct_absorption_percent": 0.4}, "ground_state": {"method": "r²SCAN+rVV10", "program": "dft", "energy_above_hull_meV_per_atom": 0, "magnetic_order": "none"}, "notes_on_the_results": {"notes": ["Every transition is moved up by 1.09 eV, which makes the least direct gap 3.69 eV, as in HSE06. That is also its band gap.", "The transition across r²SCAN+rVV10's least direct gap, at Γ, is forbidden or nearly so: its Kane energy 2|p|²/m is under 0.01 eV. The first transition at that point whose mean Kane energy is 1 eV or more lies 1.24 eV higher.", "The polarisations' onsets lie close together: their spread, from where one reaches 1 per μm to where all do, is 0.04 eV.", "Up to 11 eV, the mean ε₂, smoothed by 0.1 eV, has peaks of 6.4 at 5.6 eV, 2.8 at 7.4 eV and 3.0 at 9.7 eV.", "Spin–orbit coupling, which is left out, narrows the least direct gap by 0.11 eV, and may move the onsets by as much.", "The remaining notes are on the crystal's structure and ground state.", "The ground state's band edges weren't searched for again with spin–orbit coupling, so its gap with that may be too wide."]}, "run_times": {"this_property": ["HSE06 single point with band energies (68 atoms, 12 k-points, bands at 8 k-points): 76 s on 32 vCPUs (Intel Xeon).", "r²SCAN+rVV10 single point with independent-particle optics (68 atoms, 18 k-points, 468 bands, k·p interpolation between the k-points): 2.9 min on 16 vCPUs (Intel Xeon).", "r²SCAN+rVV10 single point with independent-particle optics (68 atoms, 18 k-points, 1 k-point for the optics, 142 empty bands): 67 s on 16 vCPUs (Intel Xeon).", "Together these used 1.8 vCPU-hours."]}}